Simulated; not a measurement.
{"formula": "PbB12H12", "space_group": "P31c", "property": "refractive index and optical absorption", "method": {"name": "r²SCAN by independent particles, moved to HSE06's gap, without excitons, local fields, phonons or spin–orbit coupling", "program": "dft", "known_error": "In our tests on 54 crystals with direct gaps over 1.2 eV, it missed the refractive index measured below the gap by 3% on average, while Abbe numbers were about a quarter too high, and absorption near the edge was often only half the measured."}, "notes": ["If p, d or f levels of Pb form a band edge, spin–orbit coupling mixes them, which can brighten a weak or forbidden transition, though not one that parity forbids, and can shrink the spread between polarisations.", "The onsets share the error of HSE06's gap. In our tests on 56 compounds of Tl, Pb or Bi, HSE06 without spin–orbit coupling missed the measured gap by 0.5 eV on average, and was usually too wide.", "The remaining notes are on the crystal's structure and ground state.", "The gap in r²SCAN is typically 20 to 30% too narrow, by our tests.", "With spin–orbit coupling a gap in r²SCAN is usually too narrow, so it needn't be nearer the real one than the gap without."], "caution": "Some of these results are doubtful; see the notes after them.", "structure": {"cell": {"a": 7.058, "c": 11.474}, "sites": [["Pb", "2b", "1/3", "2/3", -0.0087], ["B", "6c", 0.0721, 0.4754, 0.3353], ["B", "6c", 0.1402, 0.7367, 0.3915], ["B", "6c", 0.1719, 0.5468, 0.4796], ["B", "6c", 0.2144, 0.7103, 0.2468], ["H", "6c", 0.005, 0.7862, 0.4124], ["H", "6c", 0.0614, 0.4617, 0.5639], ["H", "6c", 0.1128, 0.452, 0.812], ["H", "6c", 0.1294, 0.7427, 0.1644]], "relaxed_in": "r²SCAN", "starting_structure": "a guess, made by putting other elements into another crystal's structure, and relaxing or resizing it with learned potentials"}, "values": {"refractive_index_at_long_wavelengths": 1.94, "electronic_permittivity": 3.75, "refractive_index_at_589_nm": 1.99, "refractive_index_at_589_nm_by_polarisation": {"across c": 1.98, "along c": 2.0}, "birefringence_at_long_wavelengths": 0.013, "birefringence_at_589_nm": 0.014, "abbe_number": 27, "onset_of_direct_absorption_at_1_per_μm_eV": 5.23, "onset_above_band_gap_eV": 0.33, "onset_of_direct_absorption_at_10_per_μm_eV": 5.45, "direct_absorption_at_589_nm_per_μm": 0, "efficiency_of_an_ideal_solar_cell_0.5_μm_thick_by_direct_absorption_percent": 0.0}, "ground_state": {"method": "r²SCAN", "program": "dft", "energy_above_hull_meV_per_atom": 0, "magnetic_order": "none"}, "notes_on_the_results": {"notes": ["Every transition is moved up by 0.61 eV, which makes the least direct gap 5.13 eV, as in HSE06. The band gap in HSE06 is 4.91 eV, and without phonons nothing is absorbed between the two.", "The transition across r²SCAN's least direct gap, at K, is weak: its Kane energy 2|p|²/m is 0.14 eV, as a mean over polarisations (0.21 across c and 0.00 along c). That is summed over the 2 transitions within about 0.03 eV of the lowest. The first transition at that point whose mean Kane energy is 1 eV or more lies 0.42 eV higher.", "Some polarisation reaches 1 per μm at 5.21 eV, and at 5.29 eV all of them do, a spread of 0.09 eV. By axis, it is first reached at 5.21 eV across c and 5.29 eV along c.", "Up to 12 eV, the mean ε₂, smoothed by 0.1 eV, has peaks of 7.5 at 6.0 eV, 10 at 8.4 eV and 5.3 at 10.7 eV.", "Spin–orbit coupling, which is left out, narrows the least direct gap by 0.94 eV, and may move the onsets by as much."]}, "run_times": {"this_property": ["HSE06 single point with band energies (50 atoms, 12 k-points, bands at 5 k-points): 37 s on 16 vCPUs (AMD EPYC).", "r²SCAN single point with independent-particle optics (50 atoms, 48 k-points, 183 bands, k·p interpolation between the k-points): 36 s on 16 vCPUs (AMD EPYC).", "r²SCAN single point with independent-particle optics (50 atoms, 48 k-points, 1 k-point for the optics, 82 empty bands): 13 s on 16 vCPUs (AMD EPYC).", "Together these used 23 vCPU-minutes."]}}